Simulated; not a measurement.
{"formula": "MnTa3Te8", "space_group": "R3m", "property": "electric field gradients and quadrupole couplings", "method": {"name": "r²SCAN+rVV10", "program": "dft", "known_error": "In our tests on 74 crystals, none a known magnet or with a U, 83 quadrupole couplings lay typically 10% from the measured ones, but small ones can be far off, and in four salts with nearly degenerate d orbitals Fe's Mössbauer splittings were mostly 1.6 to 3 times too large."}, "notes": ["The gradients are for atoms at rest. Vzz is the tensor's principal value of largest size. A coupling is the size of eQVzz/h, for the isotope's tabulated quadrupole moment Q (Stone, IAEA, INDC(NDS)-0833, 2021). A site's number counts its element's sites in the structure's order.", "Spin–orbit coupling is left out, which can move the gradients at and beside Ta and Te. In our tests it moved some heavy elements' by next to nothing, and Bi's in Bi₂Se₃ by over half.", "The gradients are those of the magnetic state, whose order, uneven filling of the orbitals or slight distortion can give a site a gradient or an asymmetry that the structure's symmetry forbids. Where it makes a site's atoms differ, the largest is given. An NQR line leaves out the hyperfine field of that order, which would split it.", "The remaining notes are on the crystal's structure and ground state.", "r²SCAN+rVV10 can give a metal moments that are too large, or that the real one lacks, and can choose the wrong order."], "caution": "Some of these results are doubtful; see the notes after them.", "structure": {"cell": {"a": 3.712, "c": 82.105}, "sites": [["Mn", "3a", 0, 0, 0], ["Ta", "3a", 0, 0, 0.2521], ["Ta", "3a", 0, 0, 0.5004], ["Ta", "3a", 0, 0, 0.7487], ["Te", "3a", 0, 0, 0.145], ["Te", "3a", 0, 0, 0.189], ["Te", "3a", 0, 0, 0.3933], ["Te", "3a", 0, 0, 0.4373], ["Te", "3a", 0, 0, 0.6471], ["Te", "3a", 0, 0, 0.6862], ["Te", "3a", 0, 0, 0.8967], ["Te", "3a", 0, 0, 0.9407]], "relaxed_in": "r²SCAN+rVV10", "starting_structure": "a calculated one, made by putting other elements into a structure from the Materials Project or the Crystallography Open Database and relaxing it with the learned potential PET-OMat"}, "values": {"sites": {"Mn": {"Vzz_1e21_V_per_m2": 0.45, "asymmetry": 0.66, "isotope": "55Mn", "quadrupole_coupling_size_MHz": 3.57, "highest_NQR_line_MHz": 0.999}, "Ta1": {"Vzz_1e21_V_per_m2": -19.4, "asymmetry": 0.02, "isotope": "181Ta", "quadrupole_coupling_size_MHz": 1483, "highest_NQR_line_MHz": 318}, "Ta2": {"Vzz_1e21_V_per_m2": -19.9, "asymmetry": 0.01, "isotope": "181Ta", "quadrupole_coupling_size_MHz": 1528, "highest_NQR_line_MHz": 327}, "Ta3": {"Vzz_1e21_V_per_m2": -19.5, "asymmetry": 0.01, "isotope": "181Ta", "quadrupole_coupling_size_MHz": 1496, "highest_NQR_line_MHz": 321}, "Te1": {"Vzz_1e21_V_per_m2": -10.6, "asymmetry": 0.0}, "Te2": {"Vzz_1e21_V_per_m2": -11.1, "asymmetry": 0.0}, "Te3": {"Vzz_1e21_V_per_m2": -9.75, "asymmetry": 0.01}, "Te4": {"Vzz_1e21_V_per_m2": -11.0, "asymmetry": 0.01}, "Te5": {"Vzz_1e21_V_per_m2": 8.61, "asymmetry": 0.3}, "Te6": {"Vzz_1e21_V_per_m2": 5.94, "asymmetry": 0.35}, "Te7": {"Vzz_1e21_V_per_m2": -10.2, "asymmetry": 0.0}, "Te8": {"Vzz_1e21_V_per_m2": -9.26, "asymmetry": 0.01}}}, "ground_state": {"method": "r²SCAN+rVV10", "program": "dft", "energy_above_hull_meV_per_atom": 43, "magnetic_order": "ferrimagnetic"}, "notes_on_the_results": {"notes": ["At Mn, a coarser mesh of k-points changes the gradient by 7%.", "By Löwdin's projections, Mn's d orbitals hold 5.66 electrons, and dxy + dx²−y² − (dxz + dyz)/2 − dz² is +0.04, with z along the axis of Vzz. These counts move charge from anions to cations, so they compare only between sites with like neighbours, and to about 0.03 electron. A positive imbalance makes Vzz more positive, but uneven p orbitals, which aren't counted, often outweigh it.", "At Ta1, Ta2, Ta3, Te1, Te2, Te3, Te4, Te5, Te6, Te7 and Te8, a coarser mesh of k-points may change the gradient by up to a quarter, or by 0.04 × 10²¹ V/m² where it is small.", "The remaining notes are on the crystal's structure and ground state.", "In its magnetic order, a distortion shifts atoms by up to 0.03 Å, which is averaged out in the structure that is given.", "Spin–orbit coupling takes the ground state's density of states at the Fermi level from 0.41 to 0.53 per eV per atom."]}, "run_times": {"this_property": ["r²SCAN+rVV10 single point with electric field gradients, 2 runs (48 atoms, spin-polarised): 17 min (40 k-points) and 62 min (84 k-points) on 16 vCPUs (AMD EPYC).", "r²SCAN+rVV10 single point (48 atoms, 100 k-points, spin-polarised): 89 min on 16 vCPUs (AMD EPYC).", "Together these used 45 vCPU-hours."]}}